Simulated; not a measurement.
{"formula": "CaBi2NpO8", "space_group": "Cmmm", "property": "Bader charges", "method": {"name": "r²SCAN, with Bader's analysis of the density", "program": "our DFT code", "known_error": "In our tests on over 100 crystals, our DFT code's and VASP's mean charges of an element differed by 0.01 e in the median, and by about 0.3 e at most, in perchlorates, where our DFT code's match a calculation with all the electrons."}, "notes": ["Sites are numbered by element in the order of the structure's list, and are given only where an element's atoms differ by 0.05 e or more.", "A Bader charge is not an oxidation state: in a salt it's usually smaller, and in an alloy it also counts how the atoms share the space.", "Our own script averages the atoms' charges, and gives any maximum of the density on a bond between two like atoms of a non-metal or metalloid to those atoms.", "Electrons between the atoms, as in an electride, count as an atom's unless the density has a maximum there.", "The values leave out spin–orbit coupling.", "The remaining notes are on the crystal's structure and ground state.", "A partly filled 5f shell has several states in r²SCAN, and a calculation can end in one that is up to 0.1 eV per atom above the lowest, with another gap and another ranking of the magnetic orders.", "The ground state's moments on neptunium are the spins alone, without the orbital moments that spin–orbit coupling brings. The real moments on neptunium, and their order, may be quite different, or they may vanish.", "r²SCAN can give a metal moments that are too large, or that the real one lacks, and can choose the wrong order."], "caution": "The crystal's structure or ground state is in some doubt; see the notes after the results.", "values": {"mean_charges_e": {"Ca": 1.63, "Bi": 2.27, "Np": 2.82, "O": -1.12}, "charges_of_unlike_sites_e": {"O1": -1.17, "O2": -1.11, "O3": -1.11}, "mean_basin_volumes_Å3": {"Ca": 12.1, "Bi": 15.8, "Np": 14.3, "O": 15.3}}, "structure": {"cell": {"a": 7.169, "b": 7.251, "c": 6.952}, "sites": [["Ca", "2a", 0, 0, 0], ["Bi", "4l", 0, 0.5, 0.2472], ["Np", "2d", 0, 0, 0.5], ["O", "4i", 0, 0.317, 0], ["O", "4j", 0, 0.3013, 0.5], ["O", "8o", 0.1867, 0, 0.2818]], "relaxed_in": "r²SCAN", "starting_structure": "a calculated one from the Alexandria database"}, "ground_state": {"method": "r²SCAN", "program": "our DFT code", "energy_above_hull_meV_per_atom": 70, "magnetic_order": "ferromagnetic", "kind_of_order_is_decided_in_this_method": false}, "notes_on_the_results": {"notes": ["The remaining notes are on the crystal's structure and ground state.", "The magnetic order is undecided, since the lowest states are too close to rank with confidence.", "r²SCAN puts the filled 5f levels of neptunium too high and the empty ones too low, which can close a gap, and then makes its magnetic order unreliable. Such salts are usually insulators, so the real crystal may well have a gap."]}, "run_times": {"this_property": ["Our DFT code, r²SCAN single point with Bader charges (12 atoms, 500 k-points, spin-polarised): 56 s on 16 vCPUs (Intel Xeon)."]}}